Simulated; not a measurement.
{"formula": "SrMoO3", "space_group": "P2_1/m", "property": "Bader charges", "method": {"name": "r²SCAN+U (U = 2.7 eV on Mo), with Bader's analysis of the density", "program": "our DFT code", "known_error": "In our tests on over 100 crystals, our DFT code's and VASP's mean charges of an element differed by 0.01 e in the median, and by about 0.3 e at most, in perchlorates, where our DFT code's match a calculation with all the electrons."}, "notes": ["Sites are numbered by element in the order of the structure's list, and are given only where an element's atoms differ by 0.05 e or more.", "A Bader charge is not an oxidation state: in a salt it's usually smaller, and in an alloy it also counts how the atoms share the space.", "Our own script averages the atoms' charges, and gives any maximum of the density on a bond between two like atoms of a non-metal or metalloid to those atoms.", "The remaining notes are on the crystal's structure and ground state.", "The gap in r²SCAN+U may be too narrow, but a U on Mo or W can also open a gap in a crystal that is really a metal.", "r²SCAN+U can choose the wrong magnetic order, or give one to a crystal that really has none.", "With a U, an order of the d orbitals can distort a crystal far more than it really does."], "caution": "The crystal's structure or ground state is in some doubt; see the notes after the results.", "structure": {"cell": {"a": 5.624, "b": 8.088, "c": 5.645, "beta": 91.39}, "sites": [["Sr", "2e", 0.0165, 0.25, 0.5027], ["Sr", "2e", 0.5165, 0.25, 0.0057], ["Mo", "2a", 0, 0, 0], ["Mo", "2d", 0.5, 0, 0.5], ["O", "2e", 0.4799, 0.25, 0.559], ["O", "2e", 0.9999, 0.25, 0.9535], ["O", "4f", 0.2294, 0.5323, 0.7208], ["O", "4f", 0.2732, 0.0204, 0.2252]], "relaxed_in": "r²SCAN+U (U = 2.7 eV on Mo)", "starting_structure": "a calculated one from the Open Quantum Materials Database"}, "values": {"mean_charges_e": {"Sr": 1.63, "Mo": 2.33, "O": -1.32}, "charges_of_unlike_sites_e": {"O1": -1.34, "O2": -1.33, "O3": -1.33, "O4": -1.29}, "mean_basin_volumes_Å3": {"Sr": 15.9, "Mo": 10.2, "O": 12.7}}, "ground_state": {"method": "r²SCAN+U", "program": "our DFT code", "energy_above_hull_meV_per_atom": 5, "magnetic_order": "antiferromagnetic"}, "notes_on_the_results": {"notes": ["The remaining notes are on the crystal's structure and ground state.", "The crystal's relaxation began in space group Pnma with 20 atoms in the primitive cell, and didn't keep that symmetry.", "The crystal lies 5 meV per atom above another structure of this formula, one from the Materials Project in space group P-1."]}, "run_times": {"this_property": ["Our DFT code, r²SCAN+U single point with Bader charges (40 atoms, 90 k-points, spin-polarised): 64 s on 16 vCPUs (AMD EPYC)."]}}